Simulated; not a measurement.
{"formula": "FrPd2Sb", "space_group": "Pmmn", "property": "electric field gradients and quadrupole couplings", "method": {"name": "r²SCAN+rVV10", "program": "our DFT code", "known_error": "In our tests on 74 crystals, 83 quadrupole couplings of various elements lay typically 10% from the measured ones, and within 25% four times in five, though small ones can be far off."}, "notes": ["The gradients are for atoms at rest. Vzz is the tensor's principal value of largest size. A coupling is the size of eQVzz/h, for the isotope's tabulated quadrupole moment Q (Stone, IAEA, INDC(NDS)-0833, 2021).", "Spin–orbit coupling is left out, which can move the gradients at and beside Sb. In our tests it moved some heavy elements' by next to nothing, and Bi's in Bi₂Se₃ by over half.", "The gradient at Pd is what is left of large parts that cancel. In our repeats of gradients over 0.3 × 10²¹ V/m² that passed our other checks, our DFT code's and VASP's sizes differed by over a quarter at 3 of 36 sites of Pd and 12 of 55 of Pt.", "We haven't compared a gradient at Fr with measurement, so the known error doesn't cover it.", "The remaining notes are on the crystal's structure and ground state.", "Nearly all the compounds of Fr from which the hull is built are copies of like elements' compounds, so a missing competing phase is likelier than usual."], "caution": "Some of these results are doubtful; see the notes after them.", "structure": {"origin_choice": 2, "cell": {"a": 4.583, "b": 7.346, "c": 6.994}, "sites": [["Fr", "2a", 0.25, 0.25, 0.1107], ["Pd", "4e", 0.25, 0.0625, 0.5899], ["Sb", "2b", 0.25, 0.75, 0.3998]], "relaxed_in": "r²SCAN+rVV10", "starting_structure": "a guess, made by putting other elements into another crystal's structure, with its cell estimated from like compounds, by learned potentials and a fit to DFT's volumes"}, "values": {"sites": {"Fr": {"Vzz_1e21_V_per_m2": -33.4, "asymmetry": 0.12}, "Pd": {"Vzz_1e21_V_per_m2": 6.49, "asymmetry": 0.21, "isotope": "105Pd", "quadrupole_coupling_size_MHz": 104, "highest_NQR_line_MHz": 30.8}, "Sb": {"Vzz_1e21_V_per_m2": -4.6, "asymmetry": 0.91, "Vzz_axis": "along a", "isotope": "121Sb", "quadrupole_coupling_size_MHz": 60.4, "highest_NQR_line_MHz": 16.2}}}, "ground_state": {"method": "r²SCAN+rVV10", "program": "our DFT code", "energy_above_hull_meV_per_atom": 0, "magnetic_order": "none"}, "notes_on_the_results": {"notes": ["At Sb, a coarser mesh of k-points changes the gradient by 9%.", "By Löwdin's projections, Sb's p orbital along the axis of Vzz holds 1.24 electrons, and the two across it 1.23 each on average. These counts move charge from anions to cations, so they compare only between sites with like neighbours, and to about 0.03 electron. In our tests an imbalance of under 0.2 electron followed the gradient poorly.", "At Fr and Pd, a coarser mesh of k-points may change the gradient by up to a quarter, or by 0.04 × 10²¹ V/m² where it is small.", "Where the asymmetry is near 1, Vzz's sign and axis say little."]}, "run_times": {"this_property": ["Our DFT code, r²SCAN+rVV10 single point with electric field gradients, 2 runs (8 atoms): 15 s (840 k-points) and 32 s (1,664 k-points) on 16 vCPUs (AMD EPYC).", "Our DFT code, r²SCAN+rVV10 single point (8 atoms, 400 k-points): 17 s on 16 vCPUs (AMD EPYC).", "Together these used 17 vCPU-minutes."]}}